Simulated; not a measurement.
{"formula": "RbKNa2Br4", "space_group": "P2/m", "property": "refractive index and optical absorption", "method": {"name": "r²SCAN+rVV10 by independent particles, moved to HSE06's gap, without excitons, local fields, phonons or spin–orbit coupling", "program": "dft", "known_error": "In our tests on 54 crystals with direct gaps over 1.2 eV, it missed the refractive index measured below the gap by 3% on average, while Abbe numbers were about a quarter too high, and absorption near the edge was often only half the measured."}, "notes": ["The onsets rest on HSE06's gap, which is too narrow in such halides, and leave out excitons, which lower a real edge and so take back part of that error. In our tests on five, that gap lay from 1.5 eV under the measured edge of absorption to 0.3 above it.", "The remaining notes are on the crystal's structure and ground state.", "The gap of a halide in r²SCAN+rVV10 is typically 25 to 35% too narrow, by our tests."], "caution": "Some of these results are doubtful; see the notes after them.", "values": {"refractive_index_at_long_wavelengths": 1.65, "electronic_permittivity": 2.73, "refractive_index_at_589_nm": 1.68, "birefringence_at_long_wavelengths": 0.005, "birefringence_at_589_nm": 0.006, "abbe_number": 37, "onset_of_direct_absorption_at_1_per_μm_eV": 5.45, "onset_above_band_gap_eV": 0.02, "onset_of_direct_absorption_at_10_per_μm_eV": 6.21, "direct_absorption_at_589_nm_per_μm": 0, "efficiency_of_an_ideal_solar_cell_0.5_μm_thick_by_direct_absorption_percent": 0.0}, "structure": {"cell": {"a": 7.656, "b": 4.412, "c": 7.822, "beta": 108.99}, "sites": [["Rb", "1a", 0, 0, 0], ["K", "1e", 0.5, 0.5, 0], ["Na", "1f", 0, 0.5, 0.5], ["Na", "1g", 0.5, 0, 0.5], ["Br", "2m", 0.2457, 0, 0.7198], ["Br", "2n", 0.2674, 0.5, 0.2851]], "relaxed_in": "r²SCAN+rVV10", "starting_structure": "a calculated one from the Alexandria database"}, "ground_state": {"method": "r²SCAN+rVV10", "program": "dft", "energy_above_hull_meV_per_atom": 24, "magnetic_order": "none"}, "notes_on_the_results": {"notes": ["Every transition is moved up by 0.60 eV, which makes the least direct gap 5.43 eV, as in HSE06. That is also its band gap.", "The transition across r²SCAN+rVV10's least direct gap, at Γ, is allowed: its Kane energy 2|p|²/m is 8.34 eV, as a mean over polarisations. That is summed over the 3 transitions within about 0.03 eV of the lowest.", "The polarisations' onsets lie close together: their spread, from where one reaches 1 per μm to where all do, is 0.02 eV.", "Up to 12 eV, the mean ε₂, smoothed by 0.1 eV, has peaks of 4.6 at 8.1 eV and 4.6 at 10.9 eV.", "Spin–orbit coupling, which is left out, narrows the least direct gap by 0.17 eV, and may move the onsets by as much."]}, "run_times": {"this_property": ["HSE06 single point with band energies (8 atoms, 30 k-points, bands at 6 k-points): 8 s on 16 vCPUs (AMD EPYC).", "r²SCAN+rVV10 single point with independent-particle optics (8 atoms, 80 k-points, 76 bands, k·p interpolation between the k-points): 34 s on 4 vCPUs (Intel Xeon).", "r²SCAN+rVV10 single point with independent-particle optics (8 atoms, 80 k-points, 1 k-point for the optics, 25 empty bands): 19 s on 4 vCPUs (Intel Xeon).", "Together these used 5.7 vCPU-minutes."]}}